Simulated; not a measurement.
{"series": "Wet etching by HOCl, as an oxidant, with 3 further water molecules: Si(GeH₃)–GeH₃, with H or OH on the centre", "what_changes": "the number of OH groups on the centre", "about": "These values are gathered from the members' own records, and the series may have further members that aren't given here. A pair of members is compared in the methods that have both. The methods disagree on it if two put it in opposite orders, each by more than any stated margin, and it's otherwise too close to tell if one is within that margin. Signs are counted likewise. A percentage is null where the mean size is within the margin. Agreement between methods doesn't show that they're right.", "quantities": [{"quantity": "the free-energy barrier at 25 °C, in kJ/mol, as the largest rise from the separate reactants, their complex or an intermediate", "methods_and_checks": ["Each cluster is a free molecule, whose name gives the bond that breaks after a dash, or as atoms 1 and 2 of its SMILES, and one step's rate isn't a film's etch rate. The functionals' values are def2-TZVPD single points by PySCF 2.15.1, in SMD water unless another continuum is named, on B3LYP-D4's structures, which a learned potential proposed, and with B3LYP-D4's vibrations. Any CCSD(T) is Psi4 1.11's DLPNO, with MP2's correction to the basis limit and ωB97M-V's solvation. The separate reactants are the cluster alone, and the etchant with its waters, each at 1 mol/L but for water, which is pure. Every method's barrier is along the path whose top is the lowest found by ωB97M-V, though it may start from a minimum beside that path, and every method's highest free energy is on that same path, which needn't be the lowest by the other methods. These calculations missed their check against measurements. ωB97M-V's barriers are 13 kJ/mol (17%) off on average for molecules in water, and order 49 of 53 clearly different pairs rightly, but its differences are about as far off as the measured ones are large. Against films' etch rates it's 27 kJ/mol (30%) off for Si, Ge and their compounds, and 44 (54%) too low for metals' oxides. It orders only 24 of 35 clear pairs of films rightly, and wrongly makes nitride faster than silica in dilute HF, and Ge slower than Si in H₂O₂.", "The products' complex is the lowest oxidised form that was found, which may lie further steps beyond the last saddle.", "The search sought only the transfer of the oxidant's O, and not of its Cl, which may be much faster."], "members": [{"member": "SiH₂(GeH₃)–GeH₃", "note": "Oxidation in one step.", "ωB97M-V": 105.9, "PBE0-D3(BJ)": 89.1, "r²SCAN-D4": 68.0, "LC-ωPBE-D3(BJ)": 122.9, "ωB97M-V in C-PCM": 121.2}, {"member": "Si(GeH₃)(OH)₂–GeH₃", "note": "Oxidation in several steps.", "ωB97M-V": 86.2, "PBE0-D3(BJ)": 72.9, "r²SCAN-D4": 53.6, "LC-ωPBE-D3(BJ)": 101.4, "ωB97M-V in C-PCM": 95.4}], "agreement": {"margin": 4.0, "all methods": {"on_each_member's_sign": {"agree": 2, "disagree": 0}, "on_each_pair's_order": {"agree": 1, "disagree": 0}}, "PBE0-D3(BJ) against ωB97M-V": {"on_each_member's_sign": {"agree": 2, "disagree": 0}, "on_each_pair's_order": {"agree": 1, "disagree": 0}, "mean_difference": -15.1, "mean_absolute_difference_as_percent_of_the_mean_size": 15.7, "mean_absolute_difference_in_changes_between_members_as_percent_of_their_mean_size": 17.8}, "r²SCAN-D4 against ωB97M-V": {"on_each_member's_sign": {"agree": 2, "disagree": 0}, "on_each_pair's_order": {"agree": 1, "disagree": 0}, "mean_difference": -35.2, "mean_absolute_difference_as_percent_of_the_mean_size": 36.7, "mean_absolute_difference_in_changes_between_members_as_percent_of_their_mean_size": 26.9}, "LC-ωPBE-D3(BJ) against ωB97M-V": {"on_each_member's_sign": {"agree": 2, "disagree": 0}, "on_each_pair's_order": {"agree": 1, "disagree": 0}, "mean_difference": 16.1, "mean_absolute_difference_as_percent_of_the_mean_size": 16.8, "mean_absolute_difference_in_changes_between_members_as_percent_of_their_mean_size": 9.1}, "ωB97M-V in C-PCM against ωB97M-V": {"on_each_member's_sign": {"agree": 2, "disagree": 0}, "on_each_pair's_order": {"agree": 1, "disagree": 0}, "mean_difference": 12.2, "mean_absolute_difference_as_percent_of_the_mean_size": 12.8, "mean_absolute_difference_in_changes_between_members_as_percent_of_their_mean_size": 31.0}}}, {"quantity": "the path's highest free energy above the separate reactants at 25 °C, in kJ/mol", "methods_and_checks": ["Each cluster is a free molecule, whose name gives the bond that breaks after a dash, or as atoms 1 and 2 of its SMILES, and one step's rate isn't a film's etch rate. The functionals' values are def2-TZVPD single points by PySCF 2.15.1, in SMD water unless another continuum is named, on B3LYP-D4's structures, which a learned potential proposed, and with B3LYP-D4's vibrations. Any CCSD(T) is Psi4 1.11's DLPNO, with MP2's correction to the basis limit and ωB97M-V's solvation. The separate reactants are the cluster alone, and the etchant with its waters, each at 1 mol/L but for water, which is pure. Every method's barrier is along the path whose top is the lowest found by ωB97M-V, though it may start from a minimum beside that path, and every method's highest free energy is on that same path, which needn't be the lowest by the other methods. These calculations missed their check against measurements. ωB97M-V's barriers are 13 kJ/mol (17%) off on average for molecules in water, and order 49 of 53 clearly different pairs rightly, but its differences are about as far off as the measured ones are large. Against films' etch rates it's 27 kJ/mol (30%) off for Si, Ge and their compounds, and 44 (54%) too low for metals' oxides. It orders only 24 of 35 clear pairs of films rightly, and wrongly makes nitride faster than silica in dilute HF, and Ge slower than Si in H₂O₂.", "The products' complex is the lowest oxidised form that was found, which may lie further steps beyond the last saddle.", "The search sought only the transfer of the oxidant's O, and not of its Cl, which may be much faster."], "members": [{"member": "SiH₂(GeH₃)–GeH₃", "ωB97M-V": 105.9, "PBE0-D3(BJ)": 89.1, "r²SCAN-D4": 68.0, "LC-ωPBE-D3(BJ)": 122.9, "ωB97M-V in C-PCM": 121.2}, {"member": "Si(GeH₃)(OH)₂–GeH₃", "ωB97M-V": 86.2, "PBE0-D3(BJ)": 72.9, "r²SCAN-D4": 53.6, "LC-ωPBE-D3(BJ)": 101.4, "ωB97M-V in C-PCM": 95.4}], "agreement": {"margin": 4.0, "all methods": {"on_each_member's_sign": {"agree": 2, "disagree": 0}, "on_each_pair's_order": {"agree": 1, "disagree": 0}}, "PBE0-D3(BJ) against ωB97M-V": {"on_each_member's_sign": {"agree": 2, "disagree": 0}, "on_each_pair's_order": {"agree": 1, "disagree": 0}, "mean_difference": -15.1, "mean_absolute_difference_as_percent_of_the_mean_size": 15.7, "mean_absolute_difference_in_changes_between_members_as_percent_of_their_mean_size": 17.8}, "r²SCAN-D4 against ωB97M-V": {"on_each_member's_sign": {"agree": 2, "disagree": 0}, "on_each_pair's_order": {"agree": 1, "disagree": 0}, "mean_difference": -35.2, "mean_absolute_difference_as_percent_of_the_mean_size": 36.7, "mean_absolute_difference_in_changes_between_members_as_percent_of_their_mean_size": 26.9}, "LC-ωPBE-D3(BJ) against ωB97M-V": {"on_each_member's_sign": {"agree": 2, "disagree": 0}, "on_each_pair's_order": {"agree": 1, "disagree": 0}, "mean_difference": 16.1, "mean_absolute_difference_as_percent_of_the_mean_size": 16.8, "mean_absolute_difference_in_changes_between_members_as_percent_of_their_mean_size": 9.1}, "ωB97M-V in C-PCM against ωB97M-V": {"on_each_member's_sign": {"agree": 2, "disagree": 0}, "on_each_pair's_order": {"agree": 1, "disagree": 0}, "mean_difference": 12.2, "mean_absolute_difference_as_percent_of_the_mean_size": 12.8, "mean_absolute_difference_in_changes_between_members_as_percent_of_their_mean_size": 31.0}}}, {"quantity": "the free energy of the whole reaction with the neutral reagent, between separate molecules with no explicit water at 25 °C, in kJ/mol", "methods_and_checks": ["Each cluster is a free molecule, whose name gives the bond that breaks after a dash, or as atoms 1 and 2 of its SMILES, and one step's rate isn't a film's etch rate. The functionals' values are def2-TZVPD single points by PySCF 2.15.1, in SMD water unless another continuum is named, on B3LYP-D4's structures, which a learned potential proposed, and with B3LYP-D4's vibrations. Any CCSD(T) is Psi4 1.11's DLPNO, with MP2's correction to the basis limit and ωB97M-V's solvation. The separate reactants are the cluster alone, and the etchant with its waters, each at 1 mol/L but for water, which is pure.", "Against eight measured equilibria, ωB97M-V's net reactions are 28 kJ/mol (109%) too favourable for the four in which HF replaces a borate's OH, and 6 (47%) off on average for the rest."], "members": [{"member": "SiH₂(GeH₃)–GeH₃", "ωB97M-V": -333.4, "PBE0-D3(BJ)": -313.2, "r²SCAN-D4": -325.9, "LC-ωPBE-D3(BJ)": -331.0, "CCSD(T)": -333.9, "ωB97M-V in C-PCM": -333.4}, {"member": "Si(GeH₃)(OH)₂–GeH₃", "ωB97M-V": -385.3, "PBE0-D3(BJ)": -365.8, "r²SCAN-D4": -380.2, "LC-ωPBE-D3(BJ)": -382.6, "CCSD(T)": -386.3, "ωB97M-V in C-PCM": -385.3}], "agreement": {"margin": 4.0, "all methods": {"on_each_member's_sign": {"agree": 2, "disagree": 0}, "on_each_pair's_order": {"agree": 1, "disagree": 0}}, "PBE0-D3(BJ) against ωB97M-V": {"on_each_member's_sign": {"agree": 2, "disagree": 0}, "on_each_pair's_order": {"agree": 1, "disagree": 0}, "mean_difference": 19.8, "mean_absolute_difference_as_percent_of_the_mean_size": 5.5, "mean_absolute_difference_in_changes_between_members_as_percent_of_their_mean_size": 1.3}, "r²SCAN-D4 against ωB97M-V": {"on_each_member's_sign": {"agree": 2, "disagree": 0}, "on_each_pair's_order": {"agree": 1, "disagree": 0}, "mean_difference": 6.3, "mean_absolute_difference_as_percent_of_the_mean_size": 1.8, "mean_absolute_difference_in_changes_between_members_as_percent_of_their_mean_size": 4.6}, "LC-ωPBE-D3(BJ) against ωB97M-V": {"on_each_member's_sign": {"agree": 2, "disagree": 0}, "on_each_pair's_order": {"agree": 1, "disagree": 0}, "mean_difference": 2.55, "mean_absolute_difference_as_percent_of_the_mean_size": 0.7, "mean_absolute_difference_in_changes_between_members_as_percent_of_their_mean_size": 0.6}, "CCSD(T) against ωB97M-V": {"on_each_member's_sign": {"agree": 2, "disagree": 0}, "on_each_pair's_order": {"agree": 1, "disagree": 0}, "mean_difference": -0.75, "mean_absolute_difference_as_percent_of_the_mean_size": 0.2, "mean_absolute_difference_in_changes_between_members_as_percent_of_their_mean_size": 1.0}, "ωB97M-V in C-PCM against ωB97M-V": {"on_each_member's_sign": {"agree": 2, "disagree": 0}, "on_each_pair's_order": {"agree": 1, "disagree": 0}, "mean_difference": 0.0, "mean_absolute_difference_as_percent_of_the_mean_size": 0.0, "mean_absolute_difference_in_changes_between_members_as_percent_of_their_mean_size": 0.0}}}]}